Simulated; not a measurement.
{"property": "adsorption energy", "adsorbate": "NH2", "adsorbate_name": "amino radical", "adsorbate_formula": "H2N", "surface": "bare monoclinic ZrO₂(-111)", "series": ["Adsorption of NHx on bare monoclinic ZrO₂(-111), changing the number of H", "Adsorption of the radicals CH3, NH2, OH and F on bare monoclinic ZrO₂(-111), changing the element", "Adsorption of NH2 on bare oxides, changing the oxide", "Adsorption of NH2 on monoclinic ZrO₂(-111), changing how the surface is ended"], "definition": "The energy of the slab with one adsorbate, less those of the relaxed clean slab and the free adsorbate, so that a negative one means binding. It has no zero-point, thermal or spin–orbit term.", "method": "Plane-wave PAW DFT, with a dipole correction and Gaussian smearing of 0.01 eV, extrapolated to none. r²SCAN+rVV10 relaxed the slabs at a cutoff of 570 eV with the Γ point. rev-vdW-DF2, RPBE-D3, HSE06-D3 and ωB97M-V are self-consistent single points on those structures, at 510 eV (570 for ωB97M-V). D3 is the dftd3 library's, with zero damping for RPBE and Becke–Johnson damping for HSE06. The free adsorbate is in a box, at Γ. The DFT code's cutoffs are the middle of a smooth edge, and its single points have its search for lower electronic states. Its runs with the adsorbate are spin-polarised, with the total moment held.", "slab": "The slab was cut from the bulk crystal, with 3 trilayers, of which the lowest is held. Its back is bare and relaxed. Its cell has 72 O and 36 Zr, and one adsorbate on one side, which is 0.75 per nm².", "search": "The learned potential PET-MAD with D3 proposed poses from 80 starts and 24 further moves. DFT took a few steps in 10 trials, and went on to relax 3. The search was for the whole molecule, and didn't look for its reactions, whose products may lie much lower. Starts were put in contact, so a barrier may lie between the gas and a structure here.", "known_errors": "Against 25 measured energies of small molecules on bare MgO, TiO₂ and ZnO, r²SCAN+rVV10 passed our check. It missed them by 0.12 eV on average (20% of their mean), always binding too strongly, and changes between like cases by 0.08 eV (23%). The other methods' errors in the energies were 9% in rev-vdW-DF2, 17% in RPBE-D3, 24% in HSE06-D3 and 19% in ωB97M-V. None of those adsorbates was a radical or a reactive fragment, so this case counts as unchecked. In 76 adsorptions of molecules on silicon and, less often, its oxide and nitride, mostly weak ones, the mean differences from our values corrected to CCSD(T) were 8% (0.05 eV) for r²SCAN+rVV10, 10% for rev-vdW-DF2, 12% for ωB97M-V, 15% for RPBE-D3 and 17% for HSE06-D3. In 70 random cases, two searches that were at least as thorough as this one differed by over 0.05 eV in five (by up to 1.2 eV, or about 50%), and in a sixth only one of them found a minimum with the molecule whole. So a lower structure is missed in a few per cent or more. In 25 cases, 1.3 to 2 times the area moved the energy by 0.02 eV on average (1%), and 0.19 at most. In 27 cases on nine crystalline faces, a slab half as thick again moved it by 0.01 eV on average (1%) and 0.08 at most, but on rutile TiO₂(110) the thickness moved it by up to 0.3 eV (12%).", "adsorption_energy_eV": {"r²SCAN+rVV10": -1.25, "rev-vdW-DF2": -1.24, "RPBE-D3": -1.08, "HSE06-D3": -1.17, "ωB97M-V": -1.18}, "agreement": "The 5 functionals agree on the sign. They span 0.17 eV, or 14% of r²SCAN+rVV10's value.", "in_r²SCAN+rVV10": {"geometry": {"about": "A bond here is a distance within 0.4 Å of the sum of two covalent radii, or 0.3 Å with H.", "binding": "Its N is bonded to 1 Zr of the surface. It donates 1 hydrogen bond.", "bonds_to_the_surface": {"adsorbate N (which had bonds to 2 H) to surface Zr (which had bonds to 6 O)": {"ang": [2.31], "bond_index_ICOBI": [0.41]}}, "hydrogen_bonds_ang": [{"adsorbate N–H···O": 2.16}], "height_of_its_lowest_N_over_the_outermost_O_ang": 1.09, "its_most_changed_bonds_free_and_adsorbed_ang": {"N–H": [[1.026, 1.018], [1.026, 1.027]]}, "angles_free_and_adsorbed_deg": {"at its bonded N": [[102.8], [109.5]]}, "largest_move_in_the_slab_but_for_H_ang": {"O": 0.15}, "shortest_distance_to_its_periodic_images_ang": 10.72}, "parts_of_the_energy_eV": {"straining_the_slab": 0.2, "straining_the_adsorbate": 0.03, "joining_the_two_in_those_shapes": -1.48}, "rVV10's_term_within_the_whole_eV": -0.14, "bader_charges_e": {"net_on_the_adsorbate's_atoms": -0.04, "at_its_closest_bonds_before_and_after": {"adsorbate N (which had bonds to 2 H)": [-0.67, -0.88], "surface Zr (which had bonds to 6 O)": [2.65, 2.68]}}, "dipole_of_the_free_adsorbate_debye": 1.77, "shift_of_the_vacuum_level_on_adsorption_eV": -0.39, "moments_muB": {"free_adsorbate": 1.0, "clean_slab": 0.0, "slab_with_the_adsorbate": 1.0, "of_which_on_the_adsorbate_by_hirshfeld": 0.81}, "vibrations": {"about": "Harmonic and unscaled. The slab is fixed. Modes against the surface are rough, and those under 100 cm⁻¹ aren't listed.", "free_per_cm": [3455, 3361, 1531], "adsorbed_per_cm": [3526, 3336, 1514, 702, 541, 387, 341, 166, 129], "change_of_zero_point_energy_on_adsorption_eV": 0.14}, "other_relaxed_structures": [{"binding": "Its N is bonded to 2 Zr of the surface.", "closest_bonds": ["adsorbate N (which had bonds to 2 H) to surface Zr (which had bonds to 6 O), 2.29 Å", "adsorbate N (which had bonds to 2 H) to surface Zr (which had bonds to 6 O), 2.39 Å"], "energy_from_the_same_zero_eV": -0.93}], "structure": {"about": "In Å, from the slab's nearest atom, with z along the outward normal.", "cell_ang": [[11.97, 0.0, 0.0], [-4.981, 11.115, 0.0], [0.0, 0.0, 26.0]], "adsorbate": ["N -1.66 -2.33 1.08", "H -0.96 -1.57 1.12", "H -2.26 -2.27 1.90"], "nearest_atoms_of_the_slab": ["O 0.00 0.00 0.00", "Zr -2.10 -3.05 -1.07", "O -2.75 -0.82 -0.49", "O -0.07 -2.44 -1.26", "O -3.31 -4.62 -0.44", "O -0.84 -4.79 -0.93", "Zr -1.48 0.97 -0.92", "Zr 1.14 -0.77 -1.46", "O -4.11 -2.55 -1.90", "O -0.53 0.25 -2.51"]}}, "orbital_levels_from_the_vacuum_eV": {"about": "A thin slab's edges differ from a thick crystal's, and may be those of either face. An empty level within 1.2 eV of the vacuum is left out.", "r²SCAN+rVV10": {"clean_slab_over_the_whole_zone": {"highest_filled": -6.85, "lowest_empty": -2.74}, "free_adsorbate": {"highest_filled": -7.51, "lowest_empty": -3.56}, "with_the_adsorbate_on_the_mesh": {"highest_filled": -6.49, "lowest_empty": -4.36, "shares_of_those_on_the_adsorbate": [0.0, 0.78]}}, "HSE06": {"clean_slab_over_the_whole_zone": {"highest_filled": -7.54, "lowest_empty": -2.34}, "free_adsorbate": {"highest_filled": -8.4, "lowest_empty": -3.23}, "with_the_adsorbate_on_the_mesh": {"highest_filled": -7.15, "lowest_empty": -3.97, "shares_of_those_on_the_adsorbate": [0.0, 0.79]}}}, "runs_below": "They are those on the slab with its adsorbate, and any that ran out of memory. The references' had like inputs, and are left out with their warnings. The first steps were stopped after six on purpose, which the DFT code can call a failure.", "run_times": ["search for poses with the learned potential PET-MAD-S 1.6.0 and D3 (111 atoms): 897 s on 16 vCPUs (AMD EPYC).", "r²SCAN+rVV10 first steps from several poses in the DFT code, 3 runs (111 atoms): 400 to 1,067 s each on 8 vCPUs (AMD EPYC, Intel Xeon).", "r²SCAN+rVV10 relaxation, 3 runs (111 atoms): 165 to 348 s each on 8 vCPUs (AMD EPYC).", "r²SCAN+rVV10 forces at displaced structures, for vibrations, in the DFT code (111 atoms): 1,219 s on 8 vCPUs (AMD EPYC).", "r²SCAN+rVV10 single point, 3 runs (111 atoms): 178 to 332 s each on 8 vCPUs (AMD EPYC).", "rev-vdW-DF2 and RPBE single points (111 atoms): 222 s on 8 vCPUs (AMD EPYC).", "HSE06 single point (111 atoms): 28 s on one H200.", "ωB97M-V single point (111 atoms): 63 s on one H200."]}